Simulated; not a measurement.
{"formula": "BaZnO2", "space_group": "P3_121", "property": "point defect", "of": {"defect": "O vacancy"}, "method": {"name": "DD-RSH-CAM supercell at one k-point, with the atoms held where r²SCAN left them after a search in PBEsol, and corrected for its size", "program": "VASP 6.6.1, with our DFT code for the band gap and the permittivities, and pydefect 0.10.1 for the correction", "known_error": "Seven anion vacancies' levels were 0.2 eV from measured ones on average."}, "notes": ["Charges from +2 to 0 were calculated, in a supercell of 72 atoms whose images lie 10.2 Å apart. There, at one mean-value k-point, away from Γ, VASP relaxed seven defect structures with PBEsol, and then, with r²SCAN, the best at each charge that the defect held. A relaxation stops, often at its first step in the second functional, once it is predicted to gain under 4 meV more in the first or 8 meV in the second, and that gain is counted. One that runs out of steps may have up to 50 meV left. The size correction (after Kumagai and Oba) uses a static permittivity of 13.2 to 14.4 by axis.", "In our tests on nine oxides of Zn, Cd or main-group metals, DD-RSH-CAM's gap was always wider than the measured one, by 0.7 eV on average. So this gap may be too wide, and levels may lie nearer one edge or both than is given.", "The remaining notes are on the crystal's structure and ground state.", "The gap in r²SCAN is typically 20 to 30% too narrow, by our tests."], "caution": "Some of these results are doubtful; see the notes after them.", "values": {"host_band_gap_eV": 5.44, "stable_charges": [2, 1, 0], "further_charges_may_be_stable": true, "transition_levels": [{"charges": "+2/+1", "above_valence_band_eV": 3.09, "below_conduction_band_eV": 2.35}, {"charges": "+1/0", "above_valence_band_eV": 3.52, "below_conduction_band_eV": 1.92}]}, "structure": {"cell": {"a": 5.88, "c": 6.729}, "sites": [["Ba", "3a", 0.3458, 0, "1/3"], ["Zn", "3b", 0.4162, 0, "5/6"], ["O", "6c", 0.1269, 0.7035, 0.9592]], "relaxed_in": "r²SCAN", "starting_structure": "a measured one from the Crystallography Open Database"}, "ground_state": {"method": "r²SCAN", "program": "our DFT code", "energy_above_hull_meV_per_atom": 0, "magnetic_order": "none"}, "notes_on_the_results": {"notes": ["VASP then ran DD-RSH-CAM on three of the defect's structures and on the perfect cell, with the atoms held. Those are the states that were stable in r²SCAN or might become so, and the hybrid hasn't tested any other charge. The valence-band top is the perfect cell's highest level, moved by r²SCAN's step from its k-point to the true top, and the gap of 5.4 eV is DD-RSH-CAM's by our DFT code. DD-RSH-CAM's share of exact exchange falls from 100% at short range to 26% at long range, which is the inverse of the crystal's electronic permittivity, and is half way between at 0.4 Å.", "As the Fermi level rises through the gap, the defect's charge goes from +2 to +1, then 0. (+2/+1) lies 3.09 eV above the valence-band top and 2.35 eV below the conduction-band bottom. (+1/0) lies 3.52 eV above the valence-band top and 1.92 eV below the conduction-band bottom. No negative state was found to be stable in the gap.", "Counting from the valence-band top, the study from r²SCAN's energies, in HSE06's gap of 3.9 eV, has (+2/+1) at 2.01 eV; (+1/0) at 2.37 eV. That puts (+2/+1) 1.92 eV and (+1/0) 1.57 eV below HSE06's conduction-band bottom.", "At a charge of +2, its 2 nearest Zn (at first 1.92 to 2.02 Å away) move about 0.35 Å outwards. At a charge of +1, with one unpaired electron and 31% of the atoms' spin on one Zn, its 2 nearest Zn (at first 1.92 to 2.02 Å away) move by up to 0.2 Å outwards. At a charge of 0, its 2 nearest Zn (at first 1.92 to 2.02 Å away) move about 0.35 Å inwards.", "No run was made at a negative charge, since the search stops where PBEsol shows no level of the defect's own for more electrons, so such a state isn't ruled out."]}, "run_times": {"this_property": ["Our DFT code, r²SCAN DFPT permittivity and Born charges with their ground state (12 atoms, 100 k-points, 100-point k-mesh for the density and further k-points of its own for the field's response): 10 s on 16 vCPUs (AMD EPYC).", "Our DFT code, RPA@r²SCAN dielectric matrix at one q-point with its ground state (12 atoms, 9 k-points, 841 empty bands, 150 eV screening cutoff): 28 s on 16 vCPUs (AMD EPYC).", "Our DFT code, DD-RSH-CAM single point (12 atoms, 4×4×4 k-mesh): 33 s on 16 vCPUs (AMD EPYC).", "Our DFT code, DD-RSH-CAM's screened stand-in single point with band energies (12 atoms, 4×4×4 k-mesh, bands at 1 k-point): 39 s on 16 vCPUs (AMD EPYC).", "Our DFT code, r²SCAN single point (12 atoms, 4×4×4 k-mesh): 11 s on 4 vCPUs (Intel Xeon Platinum 8488C).", "Our DFT code, HSE06 single point with band energies (12 atoms, 4×4×4 k-mesh, bands at 1 k-point): 26 s on 16 vCPUs (AMD EPYC).", "Our DFT code, r²SCAN single point with band energies (12 atoms, 5×5×5 k-mesh, bands at 4 k-points): 8 s on 4 vCPUs (AMD EPYC 9R45).", "Our DFT code, r²SCAN DFPT Γ-point phonons, permittivity and Born charges with their ground state (12 atoms, 100 k-points, 100-point k-mesh for the density and further k-points of its own for the field's response): 86 s on 4 vCPUs (AMD EPYC 9R45).", "pydefect, finite-size charge corrections, 8 runs: 2 to 3 s each on 4 vCPUs, summing to 17 s.", "Its runs, timed or not, include those on the perfect crystal, and the semilocal search for the defect's structures."]}}